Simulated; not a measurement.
{"formula": "Na2Gd2Ti3O10", "space_group": "I4/mmm", "property": "phonon spectrum", "method": {"name": "harmonic phonons by finite displacements in r²SCAN", "program": "Our DFT code for the forces and phonopy 4.13 for the interpolation, with our own scripts for the force constants and sums", "known_error": "In our tests of r²SCAN, 11 of 136 crystals with a measured structure had an imaginary mode, and in 7 crystals whose lowest mode was at 20i to 73i cm⁻¹, VASP's lay within 9 cm⁻¹ of it."}, "notes": ["The force constants are from frozen waves at 5 distinct wavevectors, on a superlattice that is at least 7 Å across.", "Its magnetic state has less symmetry than its space group, as has any distortion that comes with it, which can split modes, and where it makes two kinds of one named point, the softer is listed.", "The LO–TO splitting is from Born charges and ε∞ found by perturbation theory in our DFT code with PBEsol, on the crystal as relaxed in PBEsol, so the longitudinal modes and the highest frequency are less sure than the rest.", "The optical frequencies at Γ are without the shift of the longitudinal modes.", "The zone's boundary is listed only where a wave doubles the cell.", "The dispersion's lines are in the reciprocal axes of the conventional cell, and run from Γ up to the wave that doubles the primitive cell. A point with * is interpolated, which is least sure for the lowest branches, and can make a real mode imaginary. At ζ = 0 the longitudinal modes have their shift for that direction. On a superlattice under 10 Å across, a low mode with * can be off by half or more, as one was in our test of HfVGe. The moments make some equivalent directions unlike. Each line is only one of those, and its indices don't say which.", "A negative frequency is an imaginary one.", "Wavevectors q are in the reciprocal axes of the conventional cell.", "The remaining notes are on the crystal's structure and ground state.", "The gap in r²SCAN is typically 20 to 30% too narrow, by our tests.", "r²SCAN can choose the wrong magnetic order, or give one to a crystal that really has none."], "caution": "Some of these results are doubtful; see the notes after them.", "structure": {"cell": {"a": 3.796, "c": 28.355}, "sites": [["Na", "4e", 0, 0, 0.2878], ["Gd", "4e", 0, 0, 0.4245], ["Ti", "2a", 0, 0, 0], ["Ti", "4e", 0, 0, 0.146], ["O", "4c", 0, 0.5, 0], ["O", "4e", 0, 0, 0.0675], ["O", "4e", 0, 0, 0.2077], ["O", "8g", 0, 0.5, 0.1306]], "relaxed_in": "r²SCAN", "starting_structure": "a calculated one from the Materials Project"}, "values": {"has_imaginary_modes": true, "most_imaginary_frequency_cm-1": -271, "most_imaginary_at": "q = (1/2, 1/2, 0)", "highest_frequency_cm-1": 929, "optical_frequencies_at_gamma_cm-1": [-111, -111, -17, -17, 56, 56, 88, 88, 94, 94, 106, 120, 120, 138, 143, 163, 163, 170, 196, 196, 207, 218, 218, 223, 223, 239, 240, 271, 271, 280, 280, 285, 285, 304, 306, 434, 494, 512, 619, 619, 621, 621, 636, 661, 661, 716, 851, 899], "highest_longitudinal_frequency_at_gamma_cm-1": 903, "frequencies_at_zone_boundary_cm-1": {"q = (1/2, 1/2, 0)": [-271, -225, -224, -104, -97, -96, -95, 58, 58, 74, 75, 77, 88, 94, 100, 124, 151, 160, 180, 183, 213, 217, 248, 258, 280, 319, 334, 339, 397, 401, 423, 427, 430, 444, 446, 458, 458, 496, 496, 496, 499, 547, 558, 558, 572, 659, 763, 764, 850, 853, 929], "q = (1/2, 0, 1/2)": [-207, -59, -40, 37, 56, 70, 81, 84, 85, 107, 111, 116, 137, 140, 149, 158, 163, 171, 209, 211, 215, 234, 236, 243, 248, 249, 262, 281, 301, 309, 330, 341, 341, 345, 386, 397, 417, 455, 490, 524, 555, 572, 597, 597, 600, 647, 747, 747, 829, 832, 875], "q = (0, 0, 1)": [-111, -111, -20, -20, 26, 26, 53, 55, 55, 86, 94, 94, 94, 94, 109, 109, 138, 165, 165, 177, 177, 202, 202, 208, 211, 211, 226, 226, 241, 266, 271, 271, 281, 281, 284, 284, 304, 306, 457, 512, 517, 619, 619, 621, 621, 661, 661, 716, 747, 899, 907]}, "dispersion_cm-1": {"(ζ, 0, 0)": {"ζ = 0": [-111, -32, -17, -17, 0, 0, 0, 56, 68, 88, 94, 94, 106, 120, 120, 125, 138, 143, 163, 169, 170, 195, 207, 209, 218, 218, 223, 239, 240, 245, 271, 271, 280, 285, 285, 304, 306, 434, 461, 494, 512, 619, 621, 621, 633, 636, 661, 716, 803, 851, 899], "ζ = 1/2*": [-207, -58, -42, 37, 56, 70, 81, 84, 85, 111, 111, 114, 137, 140, 147, 155, 158, 184, 199, 213, 215, 235, 235, 243, 249, 249, 262, 281, 301, 309, 330, 341, 341, 345, 386, 397, 417, 455, 490, 524, 555, 572, 597, 597, 600, 647, 747, 747, 829, 832, 875], "ζ = 1": [-111, -111, -20, -20, 26, 26, 53, 55, 55, 86, 94, 94, 94, 94, 109, 109, 138, 165, 165, 177, 177, 202, 202, 208, 211, 211, 226, 226, 241, 266, 271, 271, 281, 281, 284, 284, 304, 306, 457, 512, 517, 619, 619, 621, 621, 661, 661, 716, 747, 899, 907]}, "(ζ, ζ, 0)": {"ζ = 0": [-111, -32, -17, -17, 0, 0, 0, 56, 68, 88, 94, 94, 106, 120, 120, 125, 138, 143, 163, 169, 170, 195, 207, 209, 218, 218, 223, 239, 240, 245, 271, 271, 280, 285, 285, 304, 306, 434, 461, 494, 512, 619, 621, 621, 633, 636, 661, 716, 803, 851, 899], "ζ = 1/4*": [-148, -144, -108, -60, -37, 41, 49, 72, 85, 86, 93, 100, 106, 131, 147, 157, 167, 169, 184, 189, 192, 201, 216, 222, 272, 281, 300, 303, 332, 337, 338, 350, 357, 365, 380, 394, 405, 451, 457, 487, 509, 580, 589, 590, 596, 655, 728, 768, 837, 844, 883], "ζ = 1/2": [-271, -225, -224, -104, -97, -96, -95, 58, 58, 74, 75, 77, 88, 94, 100, 124, 151, 160, 180, 183, 213, 217, 248, 258, 280, 319, 334, 339, 397, 401, 423, 427, 430, 444, 446, 458, 458, 496, 496, 496, 499, 547, 558, 558, 572, 659, 763, 764, 850, 853, 929]}, "(0, 0, ζ)": {"ζ = 0": [-111, -111, -17, -17, 0, 0, 0, 56, 56, 88, 88, 94, 94, 106, 120, 120, 138, 163, 163, 170, 181, 195, 195, 207, 218, 218, 223, 223, 240, 266, 271, 271, 280, 280, 285, 285, 304, 306, 456, 512, 514, 619, 619, 621, 621, 661, 661, 716, 737, 899, 902], "ζ = 1/2*": [-111, -111, -19, -19, 18, 18, 33, 56, 56, 90, 91, 94, 94, 98, 115, 115, 138, 164, 164, 172, 180, 198, 198, 207, 214, 214, 225, 225, 241, 266, 271, 271, 280, 280, 284, 284, 304, 306, 456, 512, 515, 619, 619, 621, 621, 661, 661, 715, 742, 899, 905], "ζ = 1": [-111, -111, -20, -20, 26, 26, 53, 55, 55, 86, 94, 94, 94, 94, 109, 109, 138, 165, 165, 177, 177, 202, 202, 208, 211, 211, 226, 226, 241, 266, 271, 271, 281, 281, 284, 284, 304, 306, 457, 512, 517, 619, 619, 621, 621, 661, 661, 716, 747, 899, 907]}}, "density_of_states": {"bin_width_cm-1": 50, "percent_of_modes": [2, 12, 8, 10, 9, 7, 6, 6, 5, 4, 3, 5, 3, 2, 1, 2, 3, 2, 0], "percent_imaginary": 7.9}, "mean_frequency_cm-1": null, "zero_point_energy_meV_per_atom": null, "vibrational_entropy_J_per_K_mol_atoms": null, "isochoric_heat_capacity_J_per_K_mol_atoms": null}, "ground_state": {"method": "r²SCAN", "program": "our DFT code", "energy_above_hull_meV_per_atom": 77, "magnetic_order": "antiferromagnetic"}, "notes_on_the_results": {"notes": ["There are imaginary modes at 5 of the 5 wavevectors that were calculated. The lowest calculated mode is 271i cm⁻¹ at q = (1/2, 1/2, 0). It has 100% of its kinetic energy on O, and moves the atoms mostly perpendicular to c. O moves furthest. So the crystal, as calculated, would distort at 0 K.", "The sums over the modes don't count as values, since they need every mode to be real. With every imaginary mode, which is 7.9% of all, taken as a real one of the same size, the sums over the zone give a mean frequency of 322 cm⁻¹, a zero-point energy of 59.9 meV per atom, and at 298 K an entropy of 24.8 and a heat capacity of 19.7 J/(K·mol of atoms).", "The forces are those of its calculated antiferromagnetic order at 0 K."]}, "run_times": {"this_property": ["Our DFT code, r²SCAN single point, 76 runs (spin-polarised): from 28 s (34 atoms, 60 k-points) to 2.8 min (68 atoms, 30 k-points) on 16 vCPUs (AMD EPYC), summing to 2.2 h.", "Our DFT code, PBEsol single point, 2 runs (34 atoms, spin-polarised): 57 s (36 k-points) and 62 s (100 k-points) on 4 vCPUs (Intel Xeon).", "Our DFT code, PBEsol relaxation (34 atoms, 36 k-points, spin-polarised, 8 steps): 27 s on 16 vCPUs (AMD EPYC).", "Our DFT code, PBEsol single point with band energies, 2 runs (34 atoms, 100 k-points, spin-polarised): 28 s (bands at 8 k-points) and 36 s (bands at 45 k-points) on 16 vCPUs (AMD EPYC).", "Our DFT code, PBEsol DFPT permittivity and Born charges with their ground state (34 atoms, 48 k-points, 192-point k-mesh for the field's response in a reduced basis, spin-polarised): 7.6 min on 16 vCPUs (AMD EPYC).", "phonopy, phonon spectrum and thermal properties from given force constants (17 atoms): 5 s on 4 vCPUs (AMD EPYC).", "phonopy, phonon density of states from given force constants (17 atoms): 3 s on 4 vCPUs (AMD EPYC).", "phonopy, phonon dispersion from given force constants (17 atoms): 2 s on 4 vCPUs (AMD EPYC).", "Together these used 38 vCPU-hours."]}}